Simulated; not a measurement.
{"formula": "MnPdPtIn", "space_group": "I-4m2", "property": "altermagnetism and spin splitting", "method": {"name": "r²SCAN", "program": "dft", "known_error": "Its classing of a given order agreed with a second analysis for all 137 antiferromagnets in our tests, so it is as sure as the calculated order and structure."}, "notes": ["These values belong to the calculated collinear order, which may well not be the real one, and another order would have others.", "In the calculated order, spins are opposed in half of the Mn–Mn pairs at 4.45 Å and in all at 4.66 Å. The real crystal's pattern can be another.", "The values leave out spin–orbit coupling.", "The remaining notes are on the crystal's structure and ground state.", "r²SCAN can give a metal moments that are too large, or that the real one lacks, and can choose the wrong order."], "caution": "The crystal's structure or ground state is in some doubt; see the notes after the results.", "values": {"is_altermagnet": false, "largest_spin_moment_within_a_sphere_μB": 4.2}, "structure": {"cell": {"a": 4.66, "c": 5.991}, "sites": [["Mn", "2a", 0, 0, 0], ["Pd", "2c", 0, 0.5, 0.25], ["Pt", "2d", 0, 0.5, 0.75], ["In", "2b", 0, 0, 0.5]], "relaxed_in": "r²SCAN", "starting_structure": "a calculated one from the Alexandria database"}, "ground_state": {"method": "r²SCAN", "program": "dft", "energy_above_hull_meV_per_atom": 59, "magnetic_order": "antiferromagnetic"}, "notes_on_the_results": {"notes": ["It isn't an altermagnet, since a translation takes one spin's atoms to the other's, which makes the two spins' bands the same at every k-point. None of the orders that were searched is one.", "The remaining notes are on the crystal's structure and ground state.", "The crystal's relaxation began in space group F-43m with 4 atoms in the primitive cell, and didn't keep that symmetry.", "A non-collinear magnetic order, of which none was calculated, is likely to be lower."]}}